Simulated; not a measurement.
{"formula": "La4CoCu2", "space_group": "C2/m", "property": "magnetic moments under pressure", "method": {"name": "r²SCAN, from cells of slightly less and more volume with the shape and atoms relaxed, at 0 K", "program": "dft", "known_error": "In our tests of r²SCAN on three strongly magnetic metals, the net moment's fall with pressure was within 12% of the measured one in two of them, but three times too small in YFe₂, and in 29 crystals whose d ln m/d ln V was 1 or more, another meta-GGA found no magnetic order in half, and typically differed by a factor of two in the rest."}, "notes": ["The remaining notes are on the crystal's structure and ground state.", "r²SCAN puts the magnetic metals Cr, Fe and Co too low in energy beside many of their compounds, so one that has been made can seem unstable, most of all where that element is among its competing phases.", "r²SCAN can give a metal moments that are too large, or that the real one lacks, and can choose the wrong order."], "caution": "Some of these results are doubtful; see the notes after them.", "values": {"log_moment_slope_with_log_volume": null, "hydrostatic_bulk_modulus_GPa": 35.6}, "structure": {"cell": {"a": 14.185, "b": 4.399, "c": 6.255, "beta": 101.58}, "sites": [["La", "4i", 0.1494, 0, 0.8114], ["La", "4i", 0.4175, 0, 0.73], ["Co", "2a", 0, 0, 0], ["Cu", "4i", 0.237, 0, 0.388]], "relaxed_in": "r²SCAN", "starting_structure": "a calculated one from the Alexandria database"}, "ground_state": {"method": "r²SCAN", "program": "dft", "energy_above_hull_meV_per_atom": 86, "magnetic_order": "ferromagnetic", "kind_of_order_is_decided_in_this_method": false}, "notes_on_the_results": {"notes": ["With 2% less and more volume (steps of 0.02 in ln V), and the shape and atoms relaxed, in the same magnetic order, the pressure changes by +0.70 and −0.72 GPa, which is a bulk modulus of 35.6 GPa. Each 1% of volume changes a by 0.37%, b by −0.44% and c by 0.88%, and the angles too.", "The integral of the spin density's size, which is 0.25 μB per atom, changes by +0.32% when squeezed and by −3.73% when stretched. Those make no single slope, as where the spin state changes. The squeezed side alone gives a d ln m/d ln V of −0.16 and the stretched side −1.87, and neither counts as a result."]}, "run_times": {"this_property": ["r²SCAN relaxation in a fixed cell, 11 runs (7 atoms, 512 k-points, spin-polarised): from 52 s (3 steps) to 8.0 min (7 steps) on 16 vCPUs, summing to 48 min."]}}